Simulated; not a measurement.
{"material": "amorphous SiO₂/largely crystalline HfO₂ with an oxide layer of 50% La and 50% Pa", "family": "dipole layers between amorphous silica and largely crystalline hafnia", "design": {"dopant": "La", "codopant": "Pa", "share": 50}, "added_cations_1e14_per_cm2": {"La": 3.63, "Pa": 3.63}, "method": "Learned potentials made this structure. NEP89 quenched the two films, and PET-MAD relaxed them, and then, with every mass set to 25 u, melted the middle of the stack at 5000 K, held it at 3200 K for 4.5 ps, cooled it to 1400 K in 9 ps and then to 100 K, and relaxed it. r²SCAN at 500 eV (PAW, Γ point, dipole correction) then relaxed it for up to 12 steps, towards 0.12 eV/Å. Atoms tagged 0 stayed where the potentials put them, and those tagged 2 moved as one body. The undoped stacks' and crystalline oxides' values were calculated beforehand in the DFT code, with the same PAW files. A threshold shift is the vacuum step of a blank, which is the same stack with a layer of HfO₂, less this stack's.", "check_against_measurements": "This method missed its check: for six elements, differences between mean shifts were 0.32 V off, where 0.25 was allowed and predicting no change gives 0.44. That supports a large change's direction, and not its size. The other quantities are unchecked. No measured shift was compared for Pa.", "limits": "There is no silicon channel, gate metal or fixed charge, and the layer was put at the interface by hand. The potentials have no explicit long-range electrostatics. PET-MAD's energies favour large dipoles more than r²SCAN's do, so it probably exaggerates differences between layers. The slab's free faces can set its gap. The melt's height is fixed by an assumed volume for each oxide, which the added thickness mostly repeats.", "note": "This is one small glass. Its step scatters from glass to glass by 0.6 to 1.2 V, depending on the layer, so only the mean of many is a prediction. A state's shares are as the DFT code divides it among the atoms, and another division would give other shares.", "zero_of_the_shifts": "The blank only adds HfO₂ to HfO₂, which should shift nothing, yet its vacuum step lies 0.26 ± 0.05 V from that of the stack with no layer, for an unknown cause. So the zero of these shifts is unsure by about that much, and those from the blank were mostly more negative than the measured ones.", "threshold_shift_of_all_cells_V": {"mean": -0.387, "standard_error": 0.07, "cells": 128, "mean_from_the_stack_with_no_layer": -0.122}, "r2SCAN": {"vacuum_step_hafnia_less_silica_eV": -1.487, "slab_gap_eV": 3.157, "highest_filled_state_shares": {"O": 0.91, "Si": 0.0, "Hf": 0.03, "Pa": 0.06, "La": 0.0}, "lowest_empty_state_shares": {"O": 0.09, "Si": 0.0, "Hf": 0.0, "Pa": 0.9, "La": 0.0}, "threshold_shift_V": 0.48, "largest_force_left_eV_per_angstrom": 0.077, "dopants": {"La": {"effective_coordination_number": 5.7, "oxygen_bond_angstrom": 2.445, "share_of_its_oxygens_on_Si": 0.26, "share_of_its_oxygens_on_Hf": 0.65}, "Pa": {"effective_coordination_number": 5.2, "oxygen_bond_angstrom": 2.163, "share_of_its_oxygens_on_Si": 0.3, "share_of_its_oxygens_on_Hf": 0.55}}, "Si_O_Si_bridges": 43, "oxygens_on_one_Si": 10, "O_O_bonds": 0}, "structure_from_the_learned_potentials": {"cell_angstrom": [10.5, 10.5, 30.0], "elements": "O Si O Si O O O O O O Si O Si O O O O Si O Si O O O Si O O Si O O O O Si Si Si O O Si O Si O O O O O O O Si Si Si O Si O Si Si O Si O O O O Si O Si Si O O O O O O Si O O Hf O O Hf Hf Hf Hf O Hf O O Hf O Hf Hf Hf Hf O Hf O O O Hf O O Hf Hf O O O O O O O O O O O Hf Hf O O O O O Hf O Hf Hf O Hf Hf O O O Hf O O O O O O O Hf O O O O O O O O O O Pa O O O O O O Pa La O La O O Pa La Pa O O O La O", "tags": "011100111010010010100100011001100000111000110001110100000111101111111011211212222112122221111221122112222122121211212221211211122221121111121211111111111111111111111111", "positions_angstrom": [[3.092, 1.121, 7.707], [6.99, 1.183, 12.07], [6.313, 5.372, 12.263], [8.476, 9.604, 13.404], [2.183, 6.984, 5.916], [3.866, 6.94, 7.956], [1.735, 2.372, 9.472], [10.27, 6.987, 10.726], [1.256, 3.268, 11.817], [9.058, 6.115, 8.625], [2.778, 9.99, 10.914], [5.565, 9.463, 7.548], [1.804, 0.98, 8.672], [0.659, 4.752, 9.667], [3.583, 2.873, 5.893], [0.832, 9.074, 6.554], [9.731, 2.65, 10.308], [8.568, 6.41, 7.114], [1.785, 10.209, 9.652], [7.041, 9.083, 8.11], [3.903, 4.361, 8.19], [8.29, 0.691, 12.987], [1.005, 6.893, 8.227], [4.42, 4.039, 6.676], [9.868, 6.897, 6.225], [2.547, 8.452, 11.526], [5.604, 9.356, 10.716], [9.535, 0.22, 5.546], [8.294, 2.97, 8.175], [3.121, 6.149, 10.395], [4.249, 10.065, 10.201], [8.001, 0.454, 6.079], [0.483, 0.132, 6.281], [3.167, 1.306, 6.102], [6.786, 10.088, 5.341], [8.024, 4.979, 6.492], [8.914, 7.256, 11.592], [7.644, 6.875, 10.662], [6.713, 5.552, 10.691], [7.524, 7.674, 7.356], [7.779, 2.079, 5.9], [0.487, 0.898, 7.728], [6.819, 9.113, 9.684], [8.737, 6.327, 12.916], [7.997, 10.326, 7.608], [5.934, 3.531, 6.882], [3.774, 6.914, 6.312], [8.222, 2.883, 9.809], [1.357, 2.673, 13.323], [2.473, 0.398, 12.168], [7.532, 3.424, 6.824], [9.719, 9.34, 14.409], [3.947, 5.738, 9.063], [5.308, 9.598, 5.951], [4.627, 8.132, 5.6], [0.841, 7.464, 6.703], [4.285, 0.281, 5.534], [4.732, 3.805, 19.54], [6.19, 10.272, 11.882], [7.384, 1.707, 10.563], [0.715, 3.271, 10.32], [4.343, 5.45, 5.848], [0.023, 6.191, 9.33], [3.622, 7.222, 11.542], [7.622, 4.284, 10.305], [7.494, 2.864, 19.067], [2.881, 2.795, 13.796], [5.484, 5.675, 9.667], [10.458, 2.57, 16.813], [1.712, 0.873, 5.469], [7.433, 5.492, 13.45], [5.096, 7.924, 11.316], [3.671, 3.138, 22.652], [9.695, 9.405, 16.493], [5.896, 8.137, 16.743], [8.871, 8.385, 24.607], [3.543, 9.972, 20.475], [10.168, 3.134, 24.235], [2.257, 8.386, 23.134], [4.92, 3.134, 24.237], [6.392, 10.134, 22.845], [8.854, 1.68, 17.923], [8.884, 5.353, 18.747], [8.92, 6.633, 22.649], [9.11, 9.903, 20.554], [8.871, 1.387, 24.607], [10.168, 6.633, 24.235], [10.169, 10.133, 24.236], [7.505, 1.384, 23.131], [0.289, 4.474, 17.83], [2.292, 8.315, 20.931], [3.041, 2.993, 20.354], [4.159, 9.775, 14.592], [8.92, 10.133, 22.65], [3.622, 8.387, 24.61], [5.845, 8.934, 18.588], [10.12, 5.196, 20.877], [3.622, 4.891, 24.611], [2.256, 4.887, 23.135], [1.106, 6.532, 20.561], [1.13, 9.335, 16.319], [0.812, 4.884, 24.657], [3.622, 1.387, 24.61], [8.872, 4.886, 24.608], [1.143, 6.636, 22.846], [6.688, 0.24, 18.423], [8.922, 3.134, 22.649], [6.065, 8.383, 24.655], [2.217, 1.231, 21.011], [6.393, 3.134, 22.846], [9.517, 4.922, 16.285], [4.919, 10.133, 24.236], [3.836, 4.444, 17.493], [7.725, 8.575, 20.965], [6.064, 1.384, 24.658], [2.246, 3.53, 18.628], [1.142, 3.134, 22.848], [1.143, 10.136, 22.847], [7.506, 4.884, 23.132], [3.849, 9.517, 18.486], [2.255, 1.386, 23.136], [8.527, 6.624, 20.341], [4.586, 2.452, 17.142], [7.505, 8.385, 23.132], [5.706, 2.056, 18.698], [2.478, 4.952, 21.028], [8.426, 1.323, 20.911], [3.671, 10.135, 22.652], [4.919, 6.633, 24.235], [6.392, 6.634, 22.845], [3.671, 6.637, 22.651], [7.416, 4.991, 21.042], [6.1, 2.17, 12.93], [0.814, 8.384, 24.659], [0.963, 6.311, 18.649], [9.52, 10.282, 18.593], [8.8, 3.436, 20.525], [3.88, 6.242, 18.534], [10.105, 2.911, 19.164], [0.814, 1.384, 24.659], [8.887, 8.808, 12.031], [6.064, 4.883, 24.657], [8.766, 7.696, 16.902], [4.1, 4.461, 15.392], [0.509, 1.403, 13.84], [7.939, 4.036, 13.884], [3.796, 6.58, 12.99], [9.293, 2.899, 15.064], [5.073, 8.654, 20.496], [8.873, 0.63, 16.163], [5.971, 4.924, 17.343], [1.277, 6.976, 14.145], [6.874, 7.092, 19.075], [3.591, 7.19, 15.59], [5.278, 8.091, 14.649], [4.801, 2.17, 14.72], [10.114, 7.998, 20.416], [1.594, 9.618, 13.912], [7.74, 2.752, 16.469], [7.125, 9.045, 14.104], [2.455, 5.482, 14.511], [2.455, 7.797, 17.472], [7.568, 6.009, 16.998], [4.514, 1.293, 20.093], [6.728, 6.258, 14.717], [0.599, 3.916, 14.158], [4.967, 6.128, 20.493], [1.948, 5.116, 16.646]]}, "structure_after_r2SCAN": {"cell_angstrom": [10.5, 10.5, 30.0], "elements": "O Si O Si O O O O O O Si O Si O O O O Si O Si O O O Si O O Si O O O O Si Si Si O O Si O Si O O O O O O O Si Si Si O Si O Si Si O Si O O O O Si O Si Si O O O O O O Si O O Hf O O Hf Hf Hf Hf O Hf O O Hf O Hf Hf Hf Hf O Hf O O O Hf O O Hf Hf O O O O O O O O O O O Hf Hf O O O O O Hf O Hf Hf O Hf Hf O O O Hf O O O O O O O Hf O O O O O O O O O O Pa O O O O O O Pa La O La O O Pa La Pa O O O La O", "tags": "011100111010010010100100011001100000111000110001110100000111101111111011211212222112122221111221122112222122121211212221211211122221121111121211111111111111111111111111", "positions_angstrom": [[3.092, 1.121, 7.707], [7.046, 1.148, 12.071], [6.382, 5.377, 12.335], [8.601, 9.65, 13.425], [2.183, 6.984, 5.916], [3.866, 6.94, 7.956], [1.732, 2.365, 9.484], [10.302, 6.976, 10.718], [1.222, 3.328, 11.81], [9.058, 6.115, 8.625], [2.804, 10.01, 10.931], [5.565, 9.463, 7.548], [1.804, 0.98, 8.672], [0.652, 4.735, 9.625], [3.583, 2.873, 5.893], [0.832, 9.074, 6.554], [9.72, 2.645, 10.31], [8.568, 6.41, 7.114], [1.809, 10.222, 9.669], [7.041, 9.083, 8.11], [3.903, 4.361, 8.19], [8.414, 0.69, 12.893], [1.005, 6.893, 8.227], [4.42, 4.039, 6.676], [9.868, 6.897, 6.225], [2.553, 8.48, 11.552], [5.625, 9.33, 10.742], [9.535, 0.22, 5.546], [8.294, 2.97, 8.175], [3.1, 6.185, 10.371], [4.28, 10.05, 10.224], [8.001, 0.454, 6.079], [0.483, 0.132, 6.281], [3.167, 1.306, 6.102], [6.786, 10.088, 5.341], [8.024, 4.979, 6.492], [8.956, 7.229, 11.596], [7.657, 6.87, 10.699], [6.719, 5.545, 10.736], [7.524, 7.674, 7.356], [7.779, 2.079, 5.9], [0.487, 0.898, 7.728], [6.818, 9.083, 9.685], [8.846, 6.255, 12.892], [7.997, 10.326, 7.608], [5.934, 3.531, 6.882], [3.774, 6.914, 6.312], [8.21, 2.873, 9.81], [1.456, 2.853, 13.331], [2.543, 0.442, 12.18], [7.532, 3.424, 6.824], [9.83, 9.451, 14.465], [3.947, 5.738, 9.063], [5.308, 9.598, 5.951], [4.627, 8.132, 5.6], [0.841, 7.464, 6.703], [4.285, 0.281, 5.534], [4.887, 3.925, 19.624], [6.245, 10.227, 11.908], [7.364, 1.694, 10.552], [0.699, 3.27, 10.307], [4.343, 5.45, 5.848], [0.026, 6.182, 9.316], [3.6, 7.228, 11.543], [7.611, 4.272, 10.324], [7.659, 2.952, 19.188], [3.003, 3.04, 13.709], [5.471, 5.672, 9.728], [10.655, 2.729, 16.924], [1.712, 0.873, 5.469], [7.53, 5.492, 13.5], [5.093, 7.91, 11.368], [3.818, 3.268, 22.741], [9.807, 9.58, 16.561], [6.119, 8.28, 16.746], [9.019, 8.515, 24.695], [3.676, 10.07, 20.523], [10.316, 3.264, 24.323], [2.404, 8.516, 23.222], [5.068, 3.264, 24.325], [6.539, 10.264, 22.933], [9.056, 1.85, 18.025], [9.053, 5.491, 18.797], [9.068, 6.763, 22.738], [9.238, 10.019, 20.645], [9.019, 1.517, 24.695], [10.316, 6.763, 24.323], [10.317, 10.263, 24.324], [7.653, 1.514, 23.22], [0.475, 4.623, 17.943], [2.437, 8.451, 21.041], [3.182, 3.118, 20.44], [4.14, 9.735, 14.731], [9.068, 10.263, 22.738], [3.77, 8.517, 24.699], [5.937, 9.024, 18.612], [10.286, 5.363, 20.93], [3.769, 5.021, 24.699], [2.403, 5.017, 23.224], [1.285, 6.692, 20.626], [1.224, 9.606, 16.466], [0.96, 5.014, 24.746], [3.769, 1.517, 24.698], [9.019, 5.016, 24.696], [1.291, 6.766, 22.934], [6.758, 0.326, 18.505], [9.07, 3.264, 22.737], [6.212, 8.513, 24.743], [2.342, 1.372, 21.101], [6.541, 3.264, 22.934], [9.725, 5.051, 16.348], [5.067, 10.263, 24.324], [4.054, 4.573, 17.583], [7.873, 8.684, 21.064], [6.212, 1.514, 24.746], [2.404, 3.676, 18.71], [1.29, 3.264, 22.936], [1.29, 10.266, 22.935], [7.654, 5.014, 23.22], [3.938, 9.562, 18.533], [2.403, 1.516, 23.224], [8.691, 6.759, 20.415], [4.795, 2.557, 17.237], [7.653, 8.515, 23.22], [5.859, 2.156, 18.815], [2.628, 5.084, 21.109], [8.564, 1.446, 21.021], [3.818, 10.265, 22.74], [5.067, 6.763, 24.324], [6.54, 6.764, 22.933], [3.819, 6.767, 22.739], [7.579, 5.128, 21.122], [6.189, 2.11, 12.993], [0.961, 8.514, 24.747], [1.147, 6.479, 18.712], [9.607, 10.427, 18.666], [8.946, 3.565, 20.624], [4.025, 6.401, 18.608], [10.278, 3.06, 19.285], [0.961, 1.514, 24.747], [8.954, 8.76, 12.1], [6.212, 5.013, 24.745], [8.949, 7.847, 17.021], [4.241, 4.443, 15.5], [0.653, 1.608, 13.966], [8.01, 4.055, 14.018], [3.699, 6.538, 12.976], [9.484, 3.044, 15.189], [5.22, 8.803, 20.558], [9.048, 0.842, 16.215], [6.133, 5.105, 17.442], [1.634, 7.282, 14.764], [7.052, 7.236, 19.118], [4.053, 7.01, 15.68], [5.451, 8.161, 14.699], [4.879, 2.304, 14.783], [10.266, 8.143, 20.495], [1.721, 9.758, 14.016], [7.981, 2.968, 16.621], [7.251, 9.175, 14.192], [2.586, 5.522, 14.625], [2.573, 7.862, 17.31], [7.769, 6.144, 17.076], [4.615, 1.415, 20.166], [6.924, 6.353, 14.753], [0.746, 4.124, 14.176], [5.107, 6.262, 20.556], [2.147, 5.242, 16.734]]}, "run_times": ["melt and quench of 2 cells with the learned potential PET-MAD, 64 runs (168 atoms): 1,933 to 6,230 s each on 4 vCPUs (AMD EPYC, Intel Xeon).", "r²SCAN relaxation, 128 runs (168 atoms): 371 to 2,107 s each on 16 vCPUs (AMD EPYC, Intel Xeon).", "HSE06 single point, 4 runs (168 atoms): 621 to 896 s each on 16 vCPUs (AMD EPYC, Intel Xeon)."]}